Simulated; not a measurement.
{"film": "amorphous In–Ga–Zn oxide (In:Ga:Zn = 10:1:1)", "defect": "two H in an oxygen vacancy", "method": "Plane-wave PAW DFT in VASP 6.6.1, with the potentials In_d, Ga_d_GW, Zn, O and H, at 450 eV, in a periodic amorphous cell of about 72 metal atoms, made self-consistent at the one k-point (¼, ¼, ¼). Each run begins with a rough one in PBEsol, which in a charged cell gives a BRMIX warning, as it starts from neutral atoms. Every run is a single point at a structure that r²SCAN relaxed in our DFT code, in a cell that a learned potential had quenched. A defect's structure is a minimum from a search about one site. It needn't be the lowest there, nor its charge the stable one. The cell has one defect for about 100 O, and a uniform background cancels any charge. Its O are matched to the perfect film's by the least movement, which also names any vacant site, and a distance from the defect is from the nearest of that site and its H. r²SCAN and LAK are meta-GGAs, and HSE06 is a screened hybrid. A shift is a core electron's binding energy, as XPS sees it, less its element's mean in the perfect cell. An initial-state shift has no hole, and is that of the depth of r²SCAN's 1s level, for the metals too. A shift with the hole comes from the cost in total energy of taking an electron from one atom's O 1s, In 3d, Ga 2p or Zn 2p shell and out of the cell, while the valence electrons relax, without spin, and the atoms and the other core electrons are held. That cost less the 1s level's depth is set against its mean over eight O, or two atoms of that metal, drawn at random from the perfect cell, and the difference is added to the initial-state shift. A defect's cell is aligned with the perfect one on the levels of the half of the atoms that lie furthest from the defect. The atoms described are any hydroxyl's O, the nearest metal to any H on metal and, where electrons are trapped, the nearby metal or pair of metals whose spheres gain most s electrons in r²SCAN. Beside an H, those must also match the metals that hold the electrons in our DFT code. If that leaves no O or no metal, the most changed one is added, which is that within 4 Å whose 1s level the defect moves most, up or down. In, Ga and Zn count as bonded to O within 2.65, 2.35 and 2.5 Å, and to H within 2.45, 2.2 and 2.25, and H to O within 1.3.", "film's_making": "The film is modelled by 7 cubic, periodic and stoichiometric cells of 177 atoms, with no surface and no hydrogen of their own. A learned potential cooled each from a melt, at 30 K/ps from 1,900 to 700 K, at no pressure. Most compositions were cooled more slowly, but those like this one then tend to crystallise. 1 more of this film's cells was dropped for beginning to crystallise. r²SCAN relaxed the cells to zero pressure, though a cube keeps a shear stress of about 1 GPa, and aged them: it put a vacancy (neutral, and +2) or a proton at each O, or a hydride beside each metal atom, relaxed, undid that and relaxed again, and kept any form that was over 0.04 eV lower with no O–O or metal–metal bond. A wider search can still find lower ones. A sputtered or ALD film isn't made so, and its structure may differ.", "known_errors": "An initial-state shift can have the wrong sign beside a defect: in our first 450 or so defects, r²SCAN's hole added 0.4 to 1.0 eV at a hydroxyl, and took 0.3 to 1.0 eV from a metal with trapped electrons, 0.2 ± 0.1 from a hydride's metal and 0.1 ± 0.2 from an O beside a vacancy. Beside a charged defect that was alone, with no free carriers, the shifts would be roughly 0.2 eV higher for each positive charge and lower for each negative one, which can be 100% of them, and that isn't added. The few drawn atoms leave the zero of the shifts with a hole unsure by about 0.04 eV, or 8% of a shift of 0.5 eV. In five defects' cells, a cutoff of 600 eV or four k-points moved r²SCAN's shifts by at most 0.01 eV, or 2% of their mean size. Between gases, such shifts were within about 5% of those of PySCF with all electrons, though each metal had only two or three gases. No larger cell was tried, and no second code has repeated a film.", "lab_check": "Against hydroxyls' measured O 1s shifts in eight crystalline hydroxides and oxyhydroxides, r²SCAN's were 14% (0.16 eV) off on average, mostly too small, which passes our bar of 25%. LAK's and HSE06's were 12% off. In amorphous InGaZnO₄, ZnGa₂O₄ and ZnAl₂O₄, seven separations of O 1s from a metal's line, less the same in that metal's own oxide, were 92% (0.23 eV) off in r²SCAN, which misses that bar, though the sources themselves scatter by 0.1 to 0.3 eV. The shifts of metal–metal bonds in GaSe and InSe had the right sign and were 33% too small, but are too few for a test. No shift at a vacancy or a hydride was checked.", "series": "XPS shifts: pairs of H in oxygen vacancies in amorphous In–Ga–Zn oxide (In:Ga:Zn = 10:1:1)", "cell": {"name": "cell 1, site 141", "atoms_with_no_defect": "In60 Ga6 Zn6 O105", "side_Å": 13.34, "film's_density_g/cm³": 6.57}, "charge": "0", "hydrogen_is": "two H on metals", "metals_about_the_vacant_site_in_the_perfect_film": "In4", "atoms_within_4_Å_of_the_defect_or_described_below,_by_their_numbers_in_this_cell,_xyz_in_Å": "the vacant site: 0.45 0.26 -0.27; H 176: 0.00 0.00 0.00; H 177: 1.46 0.02 -2.00; In 39: 2.20 1.48 -1.23; In 12: 0.37 -1.45 -1.56; In 30: -1.31 1.26 0.84; In 24: 1.34 -0.65 1.52; O 140: 0.31 2.36 -2.10; O 119: -0.22 0.53 2.57; O 144: 4.08 0.37 -1.93; O 97: 2.96 0.32 0.60; O 134: 1.16 -2.35 -3.19; O 170: 1.85 1.04 -4.44; O 73: 1.91 -2.01 -0.20; O 100: -2.47 -0.64 1.05; O 166: -2.39 1.24 -1.04; O 101: -1.32 -0.66 -2.74; In 33: -2.60 -0.98 -1.05; In 18: 1.80 -1.05 -4.75; In 20: 3.90 -1.26 -0.68; O 116: -1.22 -2.67 -0.88; O 132: 0.13 -2.35 2.04; O 80: -0.35 3.17 0.59; In 51: 3.95 1.23 -3.83; O 114: 3.02 2.87 -2.76; In 38: -1.44 1.49 -3.04; In 1: -1.43 -1.29 3.12; In 25: 1.26 3.10 -3.98; O 126: 2.86 3.01 -0.01; O 127: 4.15 -2.63 -2.48; O 159: 3.95 -0.67 -4.90", "atoms": [{"line": "O 1s of atom 73", "is": "the most changed O within 4 Å", "neighbours_(and_how_many_O_each_metal_has)": "In at 2.11 Å (6 O), In at 2.13 Å (4 O), In at 2.18 Å (6 O), In at 2.26 Å (5 O)", "from_the_defect_Å": 2.7, "in_the_perfect_film": "In at 2.09 Å (6 O), In at 2.11 Å (5 O), In at 2.18 Å (6 O), In at 2.26 Å (6 O)", "moved_from_there_Å": 0.06, "initial-state_shift_in_r²SCAN_eV": 0.17, "of_which_the_change_from_the_perfect_film_eV": 0.32, "shift_with_the_hole_eV": {"r²SCAN": 0.11, "LAK": 0.11, "HSE06": 0.11}}, {"line": "In 3d of atom 30", "is": "the nearest metal to an H on metal", "neighbours": "O at 2.11, 2.16, 2.17, 2.17 and 2.23 Å; H at 2.00 Å; nearest metal In at 3.19 Å", "from_the_defect_Å": 2.0, "in_the_perfect_film": "O at 2.15, 2.16, 2.17, 2.18, 2.21 and 2.22 Å; nearest metal In at 3.20 Å", "moved_from_there_Å": 0.1, "initial-state_shift_in_r²SCAN_eV": 0.1, "of_which_the_change_from_the_perfect_film_eV": 0.23, "shift_with_the_hole_eV": {"r²SCAN": 0.05, "LAK": 0.06, "HSE06": 0.03}}, {"line": "In 3d of atom 39", "is": "the nearest metal to an H on metal", "neighbours": "O at 2.07, 2.22, 2.26, 2.29 and 2.30 Å; H at 1.81 Å; nearest metal In at 3.14 Å", "from_the_defect_Å": 1.81, "in_the_perfect_film": "O at 2.07, 2.07, 2.10, 2.15 and 2.28 Å; nearest metal In at 3.15 Å", "moved_from_there_Å": 0.38, "initial-state_shift_in_r²SCAN_eV": 0.32, "of_which_the_change_from_the_perfect_film_eV": 0.22, "shift_with_the_hole_eV": {"r²SCAN": 0.15, "LAK": 0.18, "HSE06": 0.12}}], "other_atoms_within_4_Å": {"columns": "the atom (and its neighbours), its distance from the defect in Å, its initial-state shift in r²SCAN, and the change in that from the perfect film, in eV", "rows": ["In 12 (4 O and 2 H, was 5 O) 1.88 0.08 0.12", "In 24 (5 O and 1 H, was 6 O) 2.13 0.27 0.33", "O 140 (In4) 2.61 0.12 -0.16", "O 119 (In4) 2.63 0.12 0.12", "O 144 (In4, was In3) 2.64 -0.29 -0.14", "O 97 (In4) 2.65 -0.03 0.30", "O 134 (In4, was In3) 2.67 -0.12 0.01", "O 170 (In3) 2.68 -0.71 0.01", "O 100 (In4) 2.76 0.25 -0.03", "O 166 (In4) 2.89 0.21 0.03", "O 101 (In4) 2.96 0.25 -0.01", "In 33 (5 O) 2.97 0.23 -0.08", "In 18 (6 O) 2.97 -0.09 0.15", "In 20 (6 O) 3.05 -0.26 0.29", "O 116 (In3Zn) 3.06 0.12 0.02", "O 132 (In4) 3.11 0.14 0.10", "O 80 (In4) 3.14 0.40 0.01", "In 51 (6 O) 3.31 -0.61 -0.06", "O 114 (In4) 3.34 -0.30 0.03", "In 38 (6 O) 3.42 0.12 0.00", "In 1 (6 O) 3.66 -0.11 0.07", "In 25 (6 O) 3.66 -0.38 -0.03", "O 126 (In4) 3.67 -0.26 -0.22", "O 127 (In3Ga) 3.80 0.56 0.10", "O 159 (In3Ga) 3.88 0.42 -0.08"]}, "initial-state_shifts_in_r²SCAN_of_the_cell's_104_O": {"mean_change_from_the_perfect_film_of_the_17_within_4_Å_eV": 0.02, "greatest_eV": {"here": 0.74, "at_the_same_sites_in_the_perfect_film": 0.81}, "number_over_+0.8_eV": {"here": 0, "at_the_same_sites_in_the_perfect_film": 1}}, "mean_seconds_for_one_hole_on_16_vCPUs,_with_the_last_two_starting_from_r²SCAN's_orbitals": {"the start in PBEsol": 278, "r²SCAN": 413, "LAK": 526, "HSE06": 2679}, "run_times": ["r²SCAN ground state, with core levels and field gradients, in VASP, 2 runs (177 to 178 atoms): 673 to 693 s each on 16 vCPUs (AMD EPYC).", "single points with a core hole in r²SCAN, then LAK, then HSE06, in VASP, 3 runs (178 atoms): 3,140 to 4,589 s each on 16 vCPUs (AMD EPYC, Intel Xeon).", "LAK ground state, with core levels and field gradients, in VASP (178 atoms): 743 s on 16 vCPUs (Intel Xeon).", "HSE06 ground state, with core levels and field gradients, in VASP (178 atoms): 3,396 s on 16 vCPUs (AMD EPYC)."]}